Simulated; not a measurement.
{"formula": "ScPO4", "space_group": "I4_1/amd", "property": "the optical frequencies, with the atoms that move in each", "method": {"name": "lattice dynamics at Γ, starting from the crystal as relaxed in BLYP", "program": "our DFT code", "run_in": "BLYP", "as_run": ["Our DFT code calculated the vibrations at Γ by perturbation theory in BLYP, for the relaxed crystal."], "in_general": "The harmonic frequencies at the zone centre of the primitive cell are calculated in the ground state's own method and magnetic order, for a metal or an insulator. They leave out the longitudinal shift, anharmonicity and the rest of the zone, so they can't show that a crystal is stable. Against 15 or more crystals' measurements, r²SCAN's and HSE06's highest frequency was typically 2 or 3% off, more if soft. Our DFT code gives the force constants, or VASP the forces on displaced atoms, from which our own scripts take them. The scripts impose the crystal's symmetry and the acoustic sum rule, and find the modes."}, "notes": ["Our DFT code calculated the vibrations at Γ by perturbation theory in BLYP, for the relaxed crystal."], "values": {"lowest_optical_vibration_at_Γ_in_cm⁻¹": 135, "highest_vibration_at_Γ_without_the_longitudinal_shift_in_cm⁻¹": 1008}, "structure": {"origin_choice": 2, "cell": {"a": 6.721, "c": 5.867}, "sites": [["Sc", "4a", 0, 0.75, 0.125], ["P", "4b", 0, 0.25, 0.375], ["O", "16h", 0, 0.0717, 0.2057]], "relaxed_in": "BLYP", "starting_structure": "a measured one from the Crystallography Open Database"}, "notes_on_the_results": {"notes": ["Optical vibrations at Γ in cm⁻¹, each with the element that has the largest share of its kinetic energy: 135 (100% O), 182 (×2, 88% O), 218 (×2, 55% Sc), 220 (89% Sc), 234 (×2, 68% Sc), 248 (100% O), 280 (×2, 48% O), 300 (60% Sc), 307 (100% O), 325 (66% O), 330 (×2, 100% O), 411 (100% O), 453 (100% O), 479 (×2, 73% O), 536 (100% O), 558 (×2, 78% O), 611 (60% O), 634 (69% O), 915 (×2, 58% O), 931 (100% O), 952 (100% O), 962 (×2, 59% O), 999 (55% O), 1008 (62% O). In a polar crystal these are the transverse frequencies.", "Each element's frequency in cm⁻¹, if one of its atoms moved in every primitive cell, all in step, with the other atoms held, as a root mean square over sites and directions: Sc 250, P 690 and O 565. The root mean square of all the frequencies at Γ, with the three acoustic ones as zero, is 550 cm⁻¹."]}, "run_times": {"this_calculation": ["Our DFT code, BLYP DFPT Γ-point phonons with their ground state (12 atoms, 4×4×4 k-mesh): 13 s on 4 vCPUs (AMD EPYC)."]}}